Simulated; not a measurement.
{"material": "amorphous SiO₂/largely crystalline HfO₂ with an oxide layer of 50% Li and 50% Sn, at 3.6×10¹⁴ cations/cm²", "family": "thinner and thicker dipole layers between amorphous silica and largely crystalline hafnia", "design": {"dopant": "Sn", "codopant": "Li", "share": 50, "cations": 4}, "added_cations_1e14_per_cm2": {"Li": 1.81, "Sn": 1.81}, "method": "Learned potentials made this structure. NEP89 quenched the two films, and PET-MAD relaxed them, and then, with every mass set to 25 u, melted the middle of the stack at 5000 K, held it at 3200 K for 4.5 ps, cooled it to 1400 K in 9 ps and then to 100 K, and relaxed it. r²SCAN at 500 eV (PAW, Γ point, dipole correction) then relaxed it for up to 12 steps, towards 0.12 eV/Å. Atoms tagged 0 stayed where the potentials put them, and those tagged 2 moved as one body. The undoped stacks' and crystalline oxides' values were calculated beforehand in the DFT code, with the same PAW files. A threshold shift is the vacuum step of a blank, which is the same stack with a layer of HfO₂, less this stack's. The blank's layer has as many cations as this one. What HSE06 adds to the blank is taken from a blank with eight. No cell was tested for whether bonds still join the silica to the hafnia.", "check_against_measurements": "At this dose the method failed its check. With La, Al and Y, mean shifts from the blank were 0.165 V off, where predicting no shift gives 0.166, though the three came out in the measured order. From the stack with no layer, which wasn't the check's zero, they were 0.05 V off. The measured values were interpolated or scaled from other doses, and the other elements and quantities are unchecked at this one. No measured shift was compared for Li. No measured shift was compared for Sn.", "limits": "There is no silicon channel, gate metal or fixed charge, and the layer was put at the interface by hand. The potentials have no explicit long-range electrostatics. PET-MAD's energies favour large dipoles more than r²SCAN's do, so it probably exaggerates differences between layers. The slab's free faces can set its gap. The melt's height is fixed by an assumed volume for each oxide, which the added thickness mostly repeats.", "note": "This is one small glass. Its step scatters from glass to glass by 0.6 to 1.2 V, depending on the layer, so only the mean of many is a prediction. A state's shares are as the DFT code divides it among the atoms, and another division would give other shares.", "zero_of_the_shifts": "The blank only adds HfO₂ to HfO₂, which should shift nothing, yet its vacuum step lies 0.21 ± 0.05 V from that of the stack with no layer, for an unknown cause. So the zero of these shifts is unsure by about that much, and those from the blank were mostly more negative than the measured ones.", "threshold_shift_of_all_cells_V": {"mean": -0.306, "standard_error": 0.077, "cells": 124, "mean_from_the_stack_with_no_layer": -0.094}, "r2SCAN": {"vacuum_step_hafnia_less_silica_eV": -2.319, "slab_gap_eV": 1.353, "highest_filled_state_shares": {"O": 0.94, "Si": 0.05, "Hf": 0.0, "Li": 0.02, "Sn": 0.0}, "lowest_empty_state_shares": {"O": 0.5, "Si": 0.02, "Hf": 0.1, "Li": 0.0, "Sn": 0.38}, "threshold_shift_V": 0.908, "largest_force_left_eV_per_angstrom": 0.483, "dopants": {"Li": {"effective_coordination_number": 2.29, "oxygen_bond_angstrom": 1.942, "share_of_its_oxygens_on_Si": 0.83, "share_of_its_oxygens_on_Hf": 0.67}, "Sn": {"effective_coordination_number": 4.99, "oxygen_bond_angstrom": 2.036, "share_of_its_oxygens_on_Si": 0.18, "share_of_its_oxygens_on_Hf": 0.82}}, "Si_O_Si_bridges": 40, "oxygens_on_one_Si": 16, "O_O_bonds": 0}, "structure_from_the_learned_potentials": {"cell_angstrom": [10.5, 10.5, 28.0], "elements": "O Si O Si O O Si Si O Si O Si O O O O Si O O O O Si Si O O O Si O O O O O Si O O O O Si O O O O Si O O Si Si Si O O O Si O O Si O O O O O O Si Si O O O O O Si Si Si Si O Hf O O Hf O O O Hf Hf O O O Hf O Hf O Hf O O Hf O O O O Hf O O O O O Hf Hf O O Hf Hf O O Hf Hf O Hf O O Hf O O O O O O O O Hf O Hf O Hf O O O O O O Hf O O O Hf Hf Hf O O Li O O O Li Sn Sn", "tags": "001110000111110001010111100110010101011101101011111100110110000000000011112222222112121111212222121111112121222222222121111222211122121211112111111111111", "positions_angstrom": [[10.264, 2.8, 5.662], [2.263, 7.018, 7.207], [2.536, 4.8, 13.061], [8.762, 0.799, 13.519], [4.232, 8.692, 10.154], [3.798, 2.827, 8.452], [10.419, 5.594, 7.702], [8.931, 3.667, 6.171], [3.517, 6.931, 6.204], [3.614, 4.74, 11.865], [5.837, 2.656, 10.29], [4.316, 2.485, 9.964], [7.919, 4.297, 11.681], [3.95, 0.854, 10.141], [2.628, 7.058, 8.787], [5.298, 7.05, 8.027], [6.586, 6.3, 8.62], [2.419, 1.557, 13.463], [7.691, 7.498, 8.685], [8.88, 6.584, 10.8], [1.378, 5.684, 7.023], [1.384, 0.4, 12.965], [6.174, 10.297, 12.769], [9.268, 2.54, 10.21], [1.131, 0.115, 11.363], [4.754, 1.205, 6.51], [3.985, 2.627, 6.847], [6.096, 10.154, 11.159], [3.245, 8.454, 15.719], [5.816, 10.239, 8.481], [1.142, 0.468, 6.292], [5.396, 9.134, 13.561], [9.658, 3.0, 8.732], [1.799, 4.352, 15.923], [2.437, 2.69, 6.299], [0.655, 8.908, 16.02], [10.167, 6.987, 8.479], [7.546, 5.822, 11.309], [5.061, 4.457, 12.588], [4.479, 6.579, 14.494], [7.506, 3.908, 5.385], [1.721, 8.231, 10.79], [5.01, 10.126, 9.971], [3.308, 9.922, 7.602], [10.406, 3.715, 12.425], [5.055, 7.336, 6.44], [0.797, 9.465, 10.245], [9.098, 7.574, 9.541], [6.429, 5.783, 10.129], [8.331, 2.048, 12.573], [9.727, 8.945, 10.155], [2.316, 7.059, 18.926], [1.452, 8.335, 6.698], [1.031, 9.946, 8.699], [3.096, 7.532, 10.252], [3.354, 3.497, 10.857], [5.306, 8.948, 6.216], [3.543, 6.24, 11.13], [7.004, 6.517, 12.632], [5.923, 6.235, 5.575], [10.247, 4.506, 8.884], [1.723, 9.815, 7.277], [6.281, 4.722, 6.146], [6.855, 5.044, 7.635], [4.933, 3.802, 6.218], [8.547, 2.899, 7.554], [9.44, 5.187, 6.481], [0.447, 2.175, 8.147], [0.943, 2.064, 6.578], [4.836, 10.209, 7.175], [2.036, 9.486, 15.488], [9.098, 3.182, 11.701], [5.161, 0.102, 15.888], [5.215, 8.306, 15.33], [0.517, 6.371, 22.552], [0.512, 8.813, 22.614], [9.266, 2.425, 22.191], [2.263, 6.42, 20.593], [4.012, 6.37, 22.55], [2.264, 1.173, 20.609], [2.263, 7.666, 22.182], [5.37, 6.822, 18.585], [9.936, 3.671, 15.359], [9.263, 9.145, 20.8], [5.511, 1.224, 13.3], [5.766, 2.425, 22.191], [0.234, 5.156, 18.927], [7.539, 5.652, 16.7], [7.423, 1.406, 17.426], [2.172, 1.044, 18.243], [5.76, 6.424, 20.593], [2.422, 6.125, 17.619], [0.516, 5.008, 21.075], [2.264, 3.891, 20.794], [7.514, 8.813, 22.615], [0.514, 3.57, 22.61], [7.105, 4.203, 15.208], [9.264, 7.669, 22.184], [9.449, 6.498, 16.676], [8.563, 4.07, 17.514], [7.371, 10.194, 19.1], [7.471, 6.472, 18.587], [4.205, 5.069, 19.04], [9.581, 7.246, 18.55], [4.014, 10.26, 21.091], [0.617, 0.061, 19.005], [9.266, 6.421, 20.596], [0.842, 4.486, 14.053], [7.515, 10.261, 21.094], [5.765, 3.896, 20.796], [7.515, 1.128, 22.568], [2.264, 2.423, 22.192], [0.514, 10.26, 21.092], [9.268, 3.891, 20.792], [7.517, 5.007, 21.073], [0.517, 1.126, 22.568], [4.012, 8.811, 22.612], [0.295, 3.922, 17.328], [4.015, 1.125, 22.567], [6.94, 7.009, 15.29], [5.772, 8.545, 17.396], [0.922, 7.842, 18.934], [0.58, 6.401, 14.22], [5.765, 9.149, 20.804], [7.518, 3.57, 22.606], [5.764, 1.177, 20.609], [5.763, 7.667, 22.182], [8.357, 1.063, 15.039], [9.152, 0.418, 18.375], [5.415, 5.596, 16.974], [4.014, 5.007, 21.075], [2.263, 9.146, 20.801], [9.173, 9.03, 17.823], [9.265, 1.172, 20.61], [2.416, 0.456, 16.207], [7.512, 6.373, 22.546], [2.252, 3.019, 18.061], [3.505, 4.451, 17.144], [3.712, 7.867, 19.05], [7.782, 10.102, 13.058], [4.013, 3.568, 22.608], [6.018, 5.513, 13.994], [4.067, 1.424, 14.749], [5.814, 0.043, 17.811], [1.961, 9.621, 13.833], [4.013, 0.33, 18.722], [2.622, 6.851, 14.295], [10.351, 0.593, 13.48], [10.237, 1.964, 17.48], [4.27, 3.024, 15.814], [6.258, 2.83, 12.022], [9.779, 7.811, 14.965], [8.269, 2.689, 16.074]]}, "structure_after_r2SCAN": {"cell_angstrom": [10.5, 10.5, 28.0], "elements": "O Si O Si O O Si Si O Si O Si O O O O Si O O O O Si Si O O O Si O O O O O Si O O O O Si O O O O Si O O Si Si Si O O O Si O O Si O O O O O O Si Si O O O O O Si Si Si Si O Hf O O Hf O O O Hf Hf O O O Hf O Hf O Hf O O Hf O O O O Hf O O O O O Hf Hf O O Hf Hf O O Hf Hf O Hf O O Hf O O O O O O O O Hf O Hf O Hf O O O O O O Hf O O O Hf Hf Hf O O Li O O O Li Sn Sn", "tags": "001110000111110001010111100110010101011101101011111100110110000000000011112222222112121111212222121111112121222222222121111222211122121211112111111111111", "positions_angstrom": [[10.264, 2.8, 5.662], [2.263, 7.018, 7.207], [2.126, 5.038, 12.95], [8.631, 0.69, 13.485], [4.22, 8.702, 10.16], [3.798, 2.827, 8.452], [10.419, 5.594, 7.702], [8.931, 3.667, 6.171], [3.517, 6.931, 6.204], [3.291, 4.749, 11.823], [5.661, 2.752, 10.43], [4.19, 2.509, 9.99], [7.817, 4.269, 11.76], [3.878, 0.857, 10.128], [2.628, 7.058, 8.787], [5.298, 7.05, 8.027], [6.586, 6.3, 8.62], [2.25, 1.563, 13.355], [7.691, 7.498, 8.685], [8.868, 6.515, 10.78], [1.378, 5.684, 7.023], [1.233, 0.413, 12.828], [6.045, 10.237, 12.782], [9.149, 2.52, 10.178], [1.026, 0.177, 11.244], [4.754, 1.205, 6.51], [3.985, 2.627, 6.847], [6.018, 10.2, 11.179], [2.805, 8.297, 15.557], [5.816, 10.239, 8.481], [1.142, 0.468, 6.292], [5.198, 9.108, 13.555], [9.658, 3.0, 8.732], [1.374, 4.279, 15.716], [2.437, 2.69, 6.299], [0.134, 8.885, 15.516], [10.167, 6.987, 8.479], [7.518, 5.789, 11.279], [4.684, 4.386, 12.644], [4.387, 6.62, 14.313], [7.506, 3.908, 5.385], [1.694, 8.264, 10.796], [4.966, 10.157, 9.947], [3.308, 9.922, 7.602], [10.253, 3.514, 12.414], [5.055, 7.336, 6.44], [0.743, 9.458, 10.204], [9.088, 7.544, 9.533], [6.406, 5.757, 10.114], [8.133, 1.936, 12.563], [9.69, 8.916, 10.163], [1.842, 6.878, 18.789], [1.452, 8.335, 6.698], [1.031, 9.946, 8.699], [3.065, 7.573, 10.231], [3.094, 3.5, 10.822], [5.306, 8.948, 6.216], [3.442, 6.283, 11.172], [6.881, 6.506, 12.56], [5.923, 6.235, 5.575], [10.247, 4.506, 8.884], [1.723, 9.815, 7.277], [6.281, 4.722, 6.146], [6.855, 5.044, 7.635], [4.933, 3.802, 6.218], [8.547, 2.899, 7.554], [9.44, 5.187, 6.481], [0.447, 2.175, 8.147], [0.943, 2.064, 6.578], [4.836, 10.209, 7.175], [1.632, 9.37, 15.256], [8.914, 3.072, 11.678], [4.698, -0.048, 15.865], [4.781, 8.313, 15.305], [0.036, 6.129, 22.365], [0.031, 8.571, 22.426], [8.785, 2.183, 22.003], [1.782, 6.178, 20.406], [3.531, 6.128, 22.363], [1.783, 0.93, 20.422], [1.782, 7.424, 21.995], [4.918, 6.676, 18.439], [9.494, 3.61, 15.233], [8.782, 8.903, 20.613], [5.409, 1.169, 13.368], [5.285, 2.183, 22.004], [-0.263, 5.006, 18.8], [7.097, 5.406, 16.629], [6.931, 1.216, 17.211], [1.685, 0.876, 18.104], [5.279, 6.182, 20.405], [1.902, 5.923, 17.502], [0.035, 4.765, 20.888], [1.783, 3.648, 20.606], [7.034, 8.571, 22.428], [0.033, 3.327, 22.422], [6.701, 4.051, 15.063], [8.782, 7.426, 21.996], [9.177, 6.041, 16.695], [8.047, 3.854, 17.45], [7.051, 9.918, 18.866], [7.026, 6.311, 18.455], [3.791, 4.866, 18.813], [9.157, 6.92, 18.515], [3.533, 10.017, 20.904], [0.091, -0.18, 18.747], [8.786, 6.178, 20.409], [0.38, 4.603, 13.954], [7.034, 10.019, 20.906], [5.284, 3.653, 20.609], [7.034, 0.885, 22.381], [1.783, 2.18, 22.004], [0.033, 10.017, 20.905], [8.787, 3.649, 20.604], [7.036, 4.765, 20.885], [0.036, 0.884, 22.381], [3.531, 8.569, 22.424], [-0.142, 3.811, 17.145], [3.534, 0.883, 22.38], [7.123, 7.008, 15.276], [5.341, 8.423, 17.313], [0.443, 7.672, 18.776], [-0.424, 6.392, 14.108], [5.284, 8.907, 20.616], [7.036, 3.328, 22.419], [5.284, 0.934, 20.422], [5.282, 7.425, 21.995], [8.321, 0.875, 15.054], [8.722, 0.112, 17.957], [5.018, 5.584, 16.731], [3.533, 4.764, 20.887], [1.782, 8.903, 20.613], [8.707, 8.631, 17.222], [8.784, 0.93, 20.423], [1.92, 0.262, 16.12], [7.031, 6.13, 22.359], [1.752, 2.868, 17.837], [3.049, 4.297, 16.97], [3.244, 7.67, 18.9], [7.643, 9.963, 13.111], [3.532, 3.326, 22.42], [5.82, 5.457, 13.79], [3.814, 1.327, 14.637], [5.367, -0.073, 17.791], [1.854, 9.616, 13.645], [3.504, 0.133, 18.592], [2.638, 6.887, 13.507], [10.21, 0.522, 13.366], [9.727, 1.842, 17.329], [3.926, 2.866, 15.777], [6.041, 2.682, 12.129], [9.163, 7.601, 15.384], [7.874, 2.534, 15.945]]}, "run_times": ["melt and quench of 2 cells with the learned potential PET-MAD, 64 runs (153 atoms): 2,410 to 6,810 s each on 4 vCPUs (AMD EPYC, Intel Xeon).", "r²SCAN relaxation, 128 runs (153 atoms): 100 to 807 s each on 16 vCPUs (AMD EPYC, Intel Xeon).", "HSE06 single point, 4 runs (153 atoms): 536 to 932 s each on 16 vCPUs (AMD EPYC, Intel Xeon)."]}